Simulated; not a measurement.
{"formula": "Ba2NiAu", "space_group": "Amm2", "property": "relaxed structure and formation energy", "method": {"name": "r²SCAN", "program": "dft", "known_error": "On alloys and other crystals with few anions or none in our tests, it missed measured formation enthalpies by 0.05 eV per atom and volumes by 1.5% on average. Its competing phases and elements may have used any of our builds. Put on one zero, their energies agreed within 0.13 meV per atom in nine of ten, but about one magnetic run in fifty ended in another state."}, "notes": ["A learned potential took the relaxation's first steps, and DFT finished it. No distortion of lower symmetry was looked for, except any that an order of spins or orbitals brings, so the crystal may be unstable against one.", "The values with spin–orbit coupling rest on a further run, with no atom moved. All the others leave it out.", "The hull is built from a list of measured and predicted phases of these elements, in the same method. Most of those were relaxed by a learned potential and then loosely by DFT, which in a few left the potential's cell as it was.", "In our tests the cohesive energies of 22 transition metals missed by 0.4 eV per atom on average, and a compound carries its elements' errors in proportion.", "The states at the Fermi level are averaged over about 0.1 eV.", "A label such as Ba1 counts that element's sites, in the structure's order.", "The formation energy is relative to bcc Ba, ferromagnetic fcc Ni and fcc Au.", "Our list of phases has no other structure of this formula, so none was compared."], "structure": {"cell": {"a": 4.614, "b": 4.573, "c": 11.992}, "sites": [["Ba", "2a", 0, 0, 0], ["Ba", "2b", 0.5, 0, 0.2779], ["Ni", "2a", 0, 0, 0.685], ["Au", "2b", 0.5, 0, 0.5786]], "relaxed_in": "r²SCAN", "before_relaxation": {"source": "a calculated one from the Alexandria database", "space_group": "Amm2", "cell": {"a": 4.628, "b": 4.606, "c": 12.174}, "sites": [["Ba", "2a", 0, 0, 0], ["Ba", "2b", 0.5, 0, 0.2785], ["Ni", "2a", 0, 0, 0.6928], ["Au", "2b", 0.5, 0, 0.5779]]}}, "values": {"formation_energy_eV_per_atom": -0.308, "energy_above_hull_meV_per_atom": 113, "cohesive_energy_eV_per_atom": 3.35, "band_gap_eV": 0.0, "states_at_fermi_level_per_eV_per_atom": 0.68, "unenhanced_sommerfeld_coefficient_mJ_per_K2_per_mol_of_atoms": 1.6, "density_g_per_cm3": 6.96, "volume_Å3_per_atom": 31.63, "magnetic_order": "none", "formation_energy_with_spin_orbit_eV_per_atom": -0.315, "band_gap_with_spin_orbit_eV": 0.0, "states_at_fermi_level_with_spin_orbit_per_eV_per_atom": 0.63, "dimensions_of_bonding": 3, "is_polar": true, "nearest_neighbours_Å": {"Ni–Au": 2.64, "Ba–Ni": 3.19, "Ba–Au": 3.31}, "neighbours": {"Ba1": "3 Ni (2 at 3.19 and 1 at 3.78 Å), 4 Au at 3.38 Å and 6 Ba (2 at 4.05 and 4 at 4.20 Å)", "Ba2": "3 Au (2 at 3.31 and 1 at 3.61 Å), 4 Ni at 3.43 Å and 6 Ba (2 at 4.05 and 4 at 4.20 Å)", "Ni": "2 Au at 2.64 Å (122° apart) and 7 Ba (2 at 3.19, 4 at 3.43 and 1 at 3.78 Å)", "Au": "2 Ni at 2.64 Å (122° apart) and 7 Ba (2 at 3.31, 4 at 3.38 and 1 at 3.61 Å)"}, "lowest_mixture_of_other_formulas": [{"formula": "Ba2Au", "space_group": "Fd-3m", "share_of_atoms": 0.75, "formation_energy_eV_per_atom": -0.562, "structure_is_from": "Alexandria"}, {"formula": "Ni", "share_of_atoms": 0.25}], "energy_above_that_mixture_meV_per_atom": 113}, "notes_on_the_results": {"notes": ["No lower state came from starting with parallel or opposed spins."]}, "run_times": {"relaxation_and_ground_state": ["The learned potential PET-OMat, first guess at the structure, which DFT may not use (4 atoms): 13 s on 4 vCPUs (Intel Xeon).", "r²SCAN single point, 8 runs: from 8 s (4 atoms, 72 k-points, spin-polarised) to 48 s (8 atoms, 135 k-points, spin-polarised, light settings) on 4 vCPUs, summing to 3.0 min.", "r²SCAN single point, 2 runs (8 atoms, 144 k-points, spin-polarised, light settings): 18 to 20 s each on 16 vCPUs.", "r²SCAN relaxation (4 atoms, 288 k-points, 5 steps): 14 s on 4 vCPUs (AMD EPYC).", "r²SCAN relaxation (4 atoms, 1,600 k-points, 5 steps): 45 s on 16 vCPUs (Intel Xeon).", "r²SCAN single point with band energies (4 atoms, 420 k-points, bands at 268 k-points): 17 s on 4 vCPUs (AMD EPYC).", "r²SCAN single point with density of states (4 atoms, 1,500 k-points): 11 s on 16 vCPUs (AMD EPYC).", "r²SCAN+SOC single point with density of states (4 atoms, 1,500 k-points): 53 s on 16 vCPUs (Intel Xeon).", "Together these used 54 vCPU-minutes."]}}